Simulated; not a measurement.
{"formula": "Pb2NiPuO8", "space_group": "Cmmm", "property": "relaxed structure and formation energy", "method": {"name": "r²SCAN+U (U = 2.4 eV on Ni)", "program": "dft", "known_error": "On oxides and halides with a U in our tests, it missed measured formation enthalpies by 0.03 eV per atom and volumes by 1% on average."}, "notes": ["A learned potential took the relaxation's first steps, and DFT finished it. No distortion of lower symmetry was looked for, except any that an order of spins or orbitals brings, so the crystal may be unstable against one.", "The values with spin–orbit coupling rest on a further run, with no atom moved and the spins started along c. All the others leave it out. With Pa to Cm we haven't tested the coupling's effect on the formation energy against measurement, and it can differ much between functionals and between programs.", "The hull is built from a list of measured and predicted phases of these elements, in the same method. Most of those were relaxed by a learned potential and then loosely by DFT, which in a few left the potential's cell as it was.", "The energies of the metals with a U, and of O₂, F₂ and Cl₂, each have a shift that is fitted to measured formation enthalpies.", "The density takes Pu's mass number as 244.", "A label such as O1 counts that element's sites, in the structure's order.", "Our list of phases has no other structure of this formula, so none was compared.", "A partly filled 5f shell has several states in r²SCAN, and a calculation can end in one that is up to 0.1 eV per atom above the lowest, with another gap and another ranking of the magnetic orders.", "The moments on plutonium are the spins alone, without the orbital moment, which opposes the spin and is usually as large or larger. The real moments on plutonium, and their order, may be quite different, or they may vanish.", "Plutonium has no stable isotope, so this crystal is radioactive.", "Its gap is called direct or indirect in the zone of the magnetic cell, which is twice as large as the crystal's primitive cell and folds its bands. r²SCAN puts the filled 5f levels of plutonium too high and the empty ones too low, so the real gap may be much wider than r²SCAN's, as it was by 1.5 to 2 eV in our tests of three dioxides.", "r²SCAN+U can choose the wrong magnetic order, or give one to a crystal that really has none."], "values": {"formation_energy_eV_per_atom": -1.601, "energy_above_hull_meV_per_atom": 63, "band_gap_eV": 0.99, "gap_is_direct": false, "least_direct_gap_eV": 1.02, "density_g_per_cm3": 8.69, "volume_Å3_per_atom": 13.46, "magnetic_order": "antiferromagnetic", "kind_of_order_is_decided_in_this_method": true, "net_moment_μB_per_formula_unit": 0.0, "formation_energy_with_spin_orbit_eV_per_atom": -1.601, "band_gap_with_spin_orbit_eV": 0.93, "dimensions_of_bonding": 3, "is_polar": false, "nearest_neighbours_Å": {"Pu–O": 2.01, "Ni–O": 2.09, "Pb–O": 2.13}, "neighbours": {"Pb": "6 O (2 at 2.13, 2 at 2.15 and 2 at 2.25 Å) [PbO₆ octahedron, angles 79 to 97°]", "Ni": "6 O (2 at 2.09 and 4 at 2.13 Å) [NiO₆ octahedron, angles 76 to 104°]", "Pu": "6 O (4 at 2.01 and 2 at 2.17 Å) [PuO₆ octahedron, angles 81 to 99°]", "O1": "1 Ni at 2.09 Å and 2 Pb at 2.13 Å", "O2": "2 Pb at 2.15 Å and 1 Pu at 2.17 Å", "O3": "1 Pu at 2.01 Å, 1 Ni at 2.13 Å and 1 Pb at 2.25 Å"}, "shortest_distances_of_other_pairs_Å": {"Pb–Pb": 3.11, "Ni–Pu": 3.21, "Pb–Ni": 3.86, "Pb–Pu": 3.91}, "lowest_mixture_of_other_formulas": [{"formula": "PbNiO3", "space_group": "R3c", "share_of_atoms": 0.417, "formation_energy_eV_per_atom": -1.15, "structure_is_from": "the Materials Project"}, {"formula": "PbO2", "space_group": "P4_2/mnm", "share_of_atoms": 0.25, "formation_energy_eV_per_atom": -1.063, "structure_is_from": "the Materials Project"}, {"formula": "PuO2", "space_group": "Fm-3m", "share_of_atoms": 0.25, "formation_energy_eV_per_atom": -3.679, "structure_is_from": "the Materials Project"}, {"formula": "O2", "share_of_atoms": 0.083}], "energy_above_that_mixture_meV_per_atom": 63}, "structure": {"cell": {"a": 7.075, "b": 7.112, "c": 6.42}, "sites": [["Pb", "4k", 0, 0, 0.2419], ["Ni", "2b", 0.5, 0, 0], ["Pu", "2c", 0.5, 0, 0.5], ["O", "4g", 0.2052, 0, 0], ["O", "4h", 0.1931, 0, 0.5], ["O", "8n", 0, 0.3166, 0.2616]], "relaxed_in": "r²SCAN+U (U = 2.4 eV on Ni)", "before_relaxation": {"source": "a calculated one from the Alexandria database", "space_group": "C2/m", "cell": {"a": 7.238, "b": 7.135, "c": 6.524, "beta": 91.6}, "sites": [["Pb", "4i", 0.4863, 0, 0.2417], ["Ni", "2a", 0, 0, 0], ["Pu", "2c", 0, 0, 0.5], ["O", "4g", 0, 0.2942, 0], ["O", "4h", 0, 0.3043, 0.5], ["O", "4i", 0.1783, 0, 0.257], ["O", "4i", 0.1847, 0, 0.7269]]}}, "notes_on_the_results": {"notes": ["The crystal's relaxation began in space group C2/m with 12 atoms in the primitive cell, and ended within 0.03 Å of the higher symmetry of space group Cmmm.", "Through its 6 O, Pb shares edges with 2 Pb, and corners with 4 Ni and 4 Pu. Through its 6 O, Ni shares edges with 2 Pu, and corners with 8 Pb. Through its 6 O, Pu shares edges with 2 Ni, and corners with 8 Pb.", "The formation energy is relative to fcc Pb, Ni's fitted energy, distorted δ-Pu (not its usual form, antiferromagnetic in r²SCAN, unlike the real metal) and O₂'s fitted energy.", "Occupations of the d shells' natural orbitals, out of 1 for each spin, with U = 2.4 eV on Ni: Ni, majority 1.00 × 2, 0.99 × 2, 0.98 and minority 1.00, 0.99, 0.98, 0.14, 0.13.", "Spin–orbit coupling changes the gap by at most a third, and on average narrows the direct gaps by under a third of the least one, so the bands are taken not to be inverted by it."]}, "run_times": {"relaxation_and_ground_state": ["The learned potential PET-OMat, first guess at the structure, which DFT may not use (12 atoms): 9 s on 4 vCPUs (AMD EPYC).", "r²SCAN+U single point, 6 runs (12 atoms): from 20 s (108 k-points, spin-polarised, light settings) to 73 s (128 k-points, spin-polarised, light settings) on 4 vCPUs, summing to 4.3 min.", "r²SCAN+U single point, 21 runs (spin-polarised): from 17 s (12 atoms, 256 k-points) to 9.0 min (48 atoms, 32 k-points, light settings) on 16 vCPUs, summing to 26 min.", "r²SCAN+U relaxation, 7 runs (spin-polarised): from 1.7 min (12 atoms, 108 k-points, 21 steps) to 16 min (48 atoms, 32 k-points, 24 steps) on 16 vCPUs, summing to 38 min.", "r²SCAN+U single point with band energies, 4 runs (24 atoms, spin-polarised): from 76 s (128 k-points, bands at 30 k-points) to 3.9 min (128 k-points, bands at 200 k-points) on 16 vCPUs, summing to 11 min.", "r²SCAN+U+SOC single point with band energies, 2 runs (24 atoms, 36 k-points): 2.8 min (bands at 13 k-points) and 19 min (with a search for the band edges over many further k-points) on 16 vCPUs (AMD EPYC).", "Together these used 26 vCPU-hours."]}}